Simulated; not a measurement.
{"formula": "BaFeSi4O10", "space_group": "P4/ncc", "property": "formation and cohesive energy", "units": {"formation energy": "eV per atom", "cohesive energy": "eV per atom"}, "notes": ["The measured volume is a single paper's, mostly at room temperature, and other papers' can differ from it by 1 or 2%.", "These energies are for 0 K, without zero-point motion, and without spin–orbit coupling unless their method names it.", "The starting structure is a measured one from the Crystallography Open Database, with 64 atoms in the primitive cell.", "The ground states with a U are in r²SCAN+U (U = 2.5 eV on Fe) and PBE+U (U = 3.5 eV on Fe).", "Each ground state has the lowest of a few collinear magnetic orders, which needn't be the real crystal's.", "A method without structure_from relaxed the crystal itself. Its time sums all of its runs on this crystal, with any search of magnetic orders. A method with structure_from starts from that ground state, whose runs its time leaves out, and so does one with relaxed_again_from, which then relaxes the crystal by its own method. Runs on elements and free atoms, which many crystals share, are mostly left out too. Machines differ, so like runs' times can differ severalfold. K-points are counted before symmetry."], "caution": "Some of these results are doubtful; see the notes after them.", "calculated": {"the local density approximation": [{"method": "LDA", "program": "our DFT code", "notes": ["Its PAW files were made for PBE, and in tests two programs' LDA formation energies typically differed by 0.01 eV per atom, and by 0.02 in oxides."], "values": {"formation energy": -2.889}, "volume_above_measured_percent": -2.6, "magnetic_order": "ferromagnetic, undecided", "vCPU_hours": 2.5, "longest_run": "Our DFT code, LDA single point (128 atoms, 32 k-points, spin-polarised): 71 s on 16 vCPUs (AMD EPYC)"}], "GGAs": [{"method": "BLYP", "program": "our DFT code", "values": {"formation energy": -2.721}, "volume_above_measured_percent": 6.8, "magnetic_order": "ferromagnetic, undecided", "vCPU_hours": 1.1, "longest_run": "Our DFT code, BLYP single point with band energies (64 atoms, 75 k-points, bands at 15 k-points, spin-polarised): 39 s on 16 vCPUs (AMD EPYC)"}, {"method": "PBE", "program": "our DFT code", "values": {"formation energy": -2.609}, "volume_above_measured_percent": 4.3, "magnetic_order": "antiferromagnetic, undecided", "vCPU_hours": 1.2, "longest_run": "Our DFT code, PBE single point with band energies (64 atoms, 75 k-points, bands at 35 k-points, spin-polarised): 55 s on 16 vCPUs (AMD EPYC)"}, {"method": "PBEsol", "program": "our DFT code", "values": {"formation energy": -2.659}, "volume_above_measured_percent": 0.8, "magnetic_order": "antiferromagnetic, undecided", "vCPU_hours": 1.1, "longest_run": "Our DFT code, PBEsol single point with band energies (64 atoms, 75 k-points, bands at 29 k-points, spin-polarised): 59 s on 16 vCPUs (AMD EPYC)", "notes_on_the_results": {"notes": ["Its formation energy is from bcc Ba (space group Im-3m), hcp Fe (space group P6_3/mmc, antiferromagnetic in PBEsol, unlike the real metal; PBEsol puts this form 37 meV per atom lower than bcc Fe), Si (space group Fd-3m) and O₂ molecules."]}}, {"method": "revPBE", "program": "our DFT code", "values": {"formation energy": -2.485}, "volume_above_measured_percent": 7.0, "magnetic_order": "ferromagnetic, undecided", "vCPU_hours": 1.2, "longest_run": "Our DFT code, revPBE single point with band energies (64 atoms, 75 k-points, bands at 16 k-points, spin-polarised): 56 s on 16 vCPUs (AMD EPYC)"}, {"method": "RPBE", "program": "our DFT code", "values": {"formation energy": -2.482}, "volume_above_measured_percent": 7.9, "magnetic_order": "ferromagnetic, undecided", "vCPU_hours": 1.3, "longest_run": "Our DFT code, RPBE single point (64 atoms, 75 k-points, spin-polarised): 52 s on 16 vCPUs (AMD EPYC)"}], "GGAs with dispersion forces": [{"method": "BEEF-vdW", "program": "VASP 6.6.1", "values": {"formation energy": -2.653}, "volume_above_measured_percent": 4.9, "magnetic_order": "ferromagnetic, undecided"}, {"method": "optB88-vdW", "program": "VASP 6.6.1", "values": {"formation energy": -2.791}, "volume_above_measured_percent": 2.2, "magnetic_order": "antiferromagnetic, undecided"}, {"method": "PBE+D3", "program": "our DFT code", "caution": "Some of these results are doubtful; see the notes after them.", "values": {"formation energy": -2.648}, "volume_above_measured_percent": 2.0, "magnetic_order": "antiferromagnetic, undecided", "vCPU_hours": 1.3, "longest_run": "Our DFT code, PBE+D3 single point (64 atoms, 75 k-points, spin-polarised): 56 s on 16 vCPUs (AMD EPYC)"}, {"method": "rev-vdW-DF2", "program": "VASP 6.6.1", "values": {"formation energy": -2.715}, "volume_above_measured_percent": 2.0, "magnetic_order": "antiferromagnetic, undecided"}, {"method": "revPBE+D3", "program": "our DFT code", "caution": "Some of these results are doubtful; see the notes after them.", "values": {"formation energy": -2.555}, "volume_above_measured_percent": 2.5, "magnetic_order": "ferromagnetic, undecided", "vCPU_hours": 1.2, "longest_run": "Our DFT code, revPBE+D3 single point with band energies (64 atoms, 75 k-points, bands at 16 k-points, spin-polarised): 53 s on 16 vCPUs (AMD EPYC)"}, {"method": "rVV10", "program": "VASP 6.6.1", "values": {"formation energy": -2.717}, "volume_above_measured_percent": 3.2, "magnetic_order": "antiferromagnetic, undecided"}, {"method": "vdW-DF-cx", "program": "VASP 6.6.1", "values": {"formation energy": -2.668}, "volume_above_measured_percent": 1.4, "magnetic_order": "antiferromagnetic, undecided"}, {"method": "vdW-DF2", "program": "VASP 6.6.1", "values": {"formation energy": -2.82}, "volume_above_measured_percent": 6.4, "magnetic_order": "antiferromagnetic, undecided"}, {"method": "vdW-DF3-opt2", "program": "VASP 6.6.1", "values": {"formation energy": -2.744}, "volume_above_measured_percent": 1.5, "magnetic_order": "antiferromagnetic, undecided"}], "meta-GGAs": [{"method": "LAK", "program": "VASP 6.6.1", "values": {"formation energy": -2.91}, "volume_above_measured_percent": 2.0, "magnetic_order": "antiferromagnetic, undecided"}, {"method": "MS2", "program": "VASP 6.6.1", "values": {"formation energy": -2.686}, "volume_above_measured_percent": 1.4, "magnetic_order": "ferromagnetic, undecided"}, {"method": "revTPSS", "program": "VASP 6.6.1", "notes": ["In our tests this functional took one or more elements, which it isn't run on, to energies that seem too low by over 0.1 eV per atom. A compound could do the same."], "values": {"formation energy": -2.654}, "volume_above_measured_percent": 2.9, "magnetic_order": "ferromagnetic, undecided"}, {"method": "r²SCAN", "program": "our DFT code", "values": {"formation energy": -2.886, "cohesive energy": 6.25}, "volume_above_measured_percent": 1.2, "magnetic_order": "antiferromagnetic, undecided", "vCPU_hours": 1.5, "longest_run": "Our DFT code, r²SCAN single point with band energies (64 atoms, 75 k-points, bands at 34 k-points, spin-polarised): 65 s on 16 vCPUs (AMD EPYC)"}, {"method": "r²SCAN", "program": "VASP 6.6.1", "values": {"formation energy": -2.885, "cohesive energy": 6.22}, "volume_above_measured_percent": 1.3, "magnetic_order": "antiferromagnetic, undecided"}, {"method": "r²SCAN+D3", "program": "our DFT code", "caution": "Some of these results are doubtful; see the notes after them.", "values": {"formation energy": -2.91}, "volume_above_measured_percent": 0.2, "magnetic_order": "antiferromagnetic, undecided", "vCPU_hours": 1.6, "longest_run": "Our DFT code, r²SCAN+D3 single point with band energies (64 atoms, 75 k-points, bands at 19 k-points, spin-polarised): 53 s on 16 vCPUs (AMD EPYC)"}, {"method": "r²SCAN+D4", "program": "our DFT code", "values": {"formation energy": -2.917}, "volume_above_measured_percent": 0.4, "magnetic_order": "antiferromagnetic, undecided", "vCPU_hours": 1.6, "longest_run": "Our DFT code, r²SCAN+D4 relaxation (64 atoms, 18 k-points, spin-polarised, 6 steps): 53 s on 16 vCPUs (AMD EPYC)"}, {"method": "r²SCAN+rVV10", "program": "our DFT code", "values": {"formation energy": -2.916, "cohesive energy": 6.35}, "volume_above_measured_percent": 0.1, "magnetic_order": "antiferromagnetic, undecided", "vCPU_hours": 1.7, "longest_run": "Our DFT code, r²SCAN+rVV10 single point with band energies (64 atoms, 75 k-points, bands at 20 k-points, spin-polarised): 71 s on 16 vCPUs (AMD EPYC)"}], "functionals with a Hubbard U": [{"method": "PBE+U", "program": "our DFT code", "is_fitted_to_such_measurements": true, "notes": ["The reference energies of O₂, F₂, Cl₂ and each metal with a U, and most values of U, were fitted to measured formation enthalpies, which may have included this crystal's."], "values": {"formation energy": -2.995}, "volume_above_measured_percent": 4.9, "magnetic_order": "ferromagnetic, undecided", "vCPU_hours": 1.8, "longest_run": "Our DFT code, PBE+U search for the lowest filling of the orbitals (64 atoms, 4 k-points, spin-polarised, light settings): 76 s on 16 vCPUs (AMD EPYC)"}, {"method": "r²SCAN+U", "program": "our DFT code", "is_fitted_to_such_measurements": true, "notes": ["The reference energies of O₂, F₂, Cl₂ and each metal with a U, and most values of U, were fitted to measured formation enthalpies, which may have included this crystal's."], "values": {"formation energy": -2.995}, "volume_above_measured_percent": 1.6, "magnetic_order": "ferromagnetic, undecided", "vCPU_hours": 2.2, "longest_run": "Our DFT code, r²SCAN+U search for the lowest filling of the orbitals (64 atoms, 4 k-points, spin-polarised, light settings): 2.2 min on 4 vCPUs (AMD EPYC)"}], "hybrid functionals": [{"method": "B3LYP", "program": "our DFT code", "values": {"formation energy": -2.95}, "volume_above_measured_percent": 4.1, "magnetic_order": "antiferromagnetic, undecided", "vCPU_hours": 13, "longest_run": "Our DFT code, B3LYP single point (64 atoms, 4 k-points, spin-polarised): 9.1 min on 32 vCPUs (Intel Xeon)"}, {"method": "HSE06", "program": "our DFT code", "values": {"formation energy": -2.835}, "volume_above_measured_percent": 2.0, "magnetic_order": "antiferromagnetic, undecided", "vCPU_hours": 10, "longest_run": "Our DFT code, HSE06 single point (64 atoms, 4 k-points, spin-polarised): 3.6 min on 32 vCPUs (AMD EPYC)"}, {"method": "HSE06+D3", "program": "our DFT code", "caution": "Some of these results are doubtful; see the notes after them.", "values": {"formation energy": -2.874}, "volume_above_measured_percent": -0.5, "magnetic_order": "antiferromagnetic, undecided", "vCPU_hours": 11, "longest_run": "Our DFT code, HSE06+D3 single point (64 atoms, 4 k-points, spin-polarised): 10 min on 16 vCPUs (Intel Xeon)"}, {"method": "HSEsol", "program": "our DFT code", "values": {"formation energy": -2.891}, "volume_above_measured_percent": -0.4, "magnetic_order": "antiferromagnetic, undecided", "vCPU_hours": 55, "longest_run": "Our DFT code, HSEsol relaxation (64 atoms, 4 k-points, spin-polarised, 8 steps): 25 min on 32 vCPUs (Intel Xeon)"}, {"method": "PBE0", "program": "our DFT code", "values": {"formation energy": -2.844}, "volume_above_measured_percent": 1.9, "magnetic_order": "antiferromagnetic, undecided", "vCPU_hours": 12, "longest_run": "Our DFT code, PBE0 single point (64 atoms, 4 k-points, spin-polarised): 6.8 min on 32 vCPUs (Intel Xeon)"}, {"method": "r²SCAN0", "program": "our DFT code", "values": {"formation energy": -3.028}, "volume_above_measured_percent": 0.2, "magnetic_order": "antiferromagnetic, undecided", "vCPU_hours": 11, "longest_run": "Our DFT code, r²SCAN0 single point (64 atoms, 4 k-points, spin-polarised): 4.7 min on 32 vCPUs (Intel Xeon)"}, {"method": "r²SCANh", "program": "our DFT code", "values": {"formation energy": -2.946}, "volume_above_measured_percent": 0.8, "magnetic_order": "antiferromagnetic, undecided", "vCPU_hours": 9.4, "longest_run": "Our DFT code, r²SCANh single point (64 atoms, 4 k-points, spin-polarised): 3.0 min on 32 vCPUs (AMD EPYC)"}]}, "without_a_value": [{"methods": ["AM05 in VASP"], "why": "It ran, and gave no value of this that we count. Its report says: Elemental O couldn't be calculated in AM05, so there is no formation energy."}, {"methods": ["optB86b-vdW in VASP"], "why": "It ran, and gave no value of this that we count. Its report says: Elemental Fe couldn't be calculated in optB86b-vdW, so there is no formation energy."}, {"methods": ["SCAN in VASP"], "why": "Our set-up doesn't run it."}, {"methods": ["OFR2 in VASP"], "why": "Our set-up doesn't run it."}], "notes_on_the_results": {"notes_on_several_methods": [{"methods": ["PBE+D3", "revPBE+D3", "r²SCAN+D3", "HSE06+D3"], "note": "D3's coefficients change steeply with this crystal's size, which may have given it a false cell, energy, modulus or magnetic order."}]}}